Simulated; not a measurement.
{"formula": "Y2Zr4Ga3N3", "space_group": "C2/c", "property": "relaxed structure and formation energy", "method": {"name": "r²SCAN", "program": "dft", "known_error": "On compounds other than oxides and halides in our tests, it missed measured formation enthalpies by 0.06 eV per atom and volumes by 1.6% on average. Its competing phases and elements may have used any of our builds. Put on one zero, their energies agreed within 0.13 meV per atom in nine of ten, but about one magnetic run in fifty ended in another state."}, "notes": ["A learned potential took the relaxation's first steps, and DFT finished it. No distortion of lower symmetry was looked for, except any that an order of spins or orbitals brings, so the crystal may be unstable against one.", "The hull is built from a list of measured and predicted phases of these elements, in the same method. Most of those were relaxed by a learned potential and then loosely by DFT, which in a few left the potential's cell as it was.", "In our tests the cohesive energies of 22 transition metals missed by 0.4 eV per atom on average, and a compound carries its elements' errors in proportion.", "The states at the Fermi level are averaged over about 0.1 eV.", "A label such as Zr1 counts that element's sites, in the structure's order.", "Our list of phases has no other structure of this formula, so none was compared."], "structure": {"cell": {"a": 9.999, "b": 5.768, "c": 14.533, "beta": 103.4}, "sites": [["Y", "8f", 0.045, 0.0814, 0.8931], ["Zr", "8f", 0.1107, 0.4104, 0.0832], ["Zr", "8f", 0.2253, 0.4192, 0.4168], ["Ga", "4e", 0, 0.4542, 0.25], ["Ga", "8f", 0.2315, 0.147, 0.2508], ["N", "4c", 0.25, 0.25, 0], ["N", "8f", 0.0838, 0.2509, 0.4999]], "relaxed_in": "r²SCAN", "before_relaxation": {"source": "a calculated one from the Open Quantum Materials Database", "space_group": "C2/c", "cell": {"a": 10.023, "b": 5.785, "c": 14.576, "beta": 103.34}, "sites": [["Y", "8f", 0.0453, 0.0814, 0.8929], ["Zr", "8f", 0.1106, 0.4104, 0.0834], ["Zr", "8f", 0.2254, 0.4192, 0.4167], ["Ga", "4e", 0, 0.459, 0.25], ["Ga", "8f", 0.2296, 0.1454, 0.2508], ["N", "4c", 0.25, 0.25, 0], ["N", "8f", 0.0836, 0.2503, 0.5]]}}, "values": {"formation_energy_eV_per_atom": -1.298, "energy_above_hull_meV_per_atom": 54, "cohesive_energy_eV_per_atom": 5.79, "band_gap_eV": 0.0, "states_at_fermi_level_per_eV_per_atom": 0.36, "unenhanced_sommerfeld_coefficient_mJ_per_K2_per_mol_of_atoms": 0.84, "density_g_per_cm3": 6.47, "volume_Å3_per_atom": 16.99, "magnetic_order": "none", "dimensions_of_bonding": 3, "is_polar": false, "nearest_neighbours_Å": {"Zr–N": 2.24, "Y–N": 2.44, "Zr–Ga": 2.89}, "neighbours": {"Y": "3 N (2 at 2.44 and 1 at 2.47 Å), 8 Zr (4 at 3.29, 2 at 3.37 and 2 at 3.38 Å), 6 Ga at 3.33 to 3.74 Å and 1 Y at 3.55 Å", "Zr1 and Zr2": "3 N at 2.24 to 2.28 Å, 3 Ga at 2.89 to 2.91 Å, 5 Zr at 3.06 to 3.36 Å and 4 Y at 3.29 to 3.38 Å", "Ga1 and Ga2": "4 Zr at 2.89 to 2.91 Å, 4 Ga at 2.91 Å and 4 Y at 3.33 to 3.74 Å", "N1 and N2": "4 Zr at 2.24 to 2.28 Å and 2 Y at 2.44 to 2.47 Å [NZr₄Y₂ octahedron, angles 85 to 96°]"}, "lowest_mixture_of_other_formulas": [{"formula": "YZrN2", "space_group": "R-3m", "share_of_atoms": 0.5, "formation_energy_eV_per_atom": -1.974, "structure_is_from": "Alexandria"}, {"formula": "ZrGa", "space_group": "I4_1/amd", "share_of_atoms": 0.417, "formation_energy_eV_per_atom": -0.724, "structure_is_from": "the Materials Project"}, {"formula": "YGa", "space_group": "Cmcm", "share_of_atoms": 0.083, "formation_energy_eV_per_atom": -0.764, "structure_is_from": "the Materials Project"}], "energy_above_that_mixture_meV_per_atom": 54}, "notes_on_the_results": {"notes": ["Through its 3 N, Y shares edges with 1 Y and 2 Zr, and corners with 1 Y (Y–N–Y 180°) and 8 Zr. Through its 3 N, each Zr shares edges with 1 Y and 2 Zr, and corners with 4 Y and 5 Zr (Zr–N–Zr 94 to 180°). That count leaves out Ga.", "The formation energy is relative to hcp Y (ferromagnetic in r²SCAN, unlike the real metal; the moments lower that metal by about 40 meV per Y atom), ω-Zr (lower in r²SCAN than its usual form), α-Ga and N₂ molecules.", "No lower state came from starting with parallel spins."]}, "run_times": {"relaxation_and_ground_state": ["The learned potential PET-MAD, first guess at the structure, which DFT may not use (24 atoms): 13 s on 4 vCPUs (Intel Xeon).", "r²SCAN single point, 5 runs (24 atoms): from 8 s (30 k-points, spin-polarised) to 45 s (100 k-points, spin-polarised, light settings) on 16 vCPUs, summing to 2.4 min.", "r²SCAN relaxation (24 atoms, 120 k-points, 6 steps): 20 s on 16 vCPUs (AMD EPYC).", "r²SCAN single point with band energies (24 atoms, 120 k-points, bands at 164 k-points): 89 s on 16 vCPUs (Intel Xeon).", "Together these used 68 vCPU-minutes."]}}